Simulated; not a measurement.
{"formula": "AgCrMo2O8", "space_group": "P-3m1", "property": "dielectric response", "method": {"name": "r²SCAN+U (U = 1 eV on Cr and 2.7 eV on Mo) finite displacements for the vibrations and the Born charges, by forces and Berry phases, and HSE06 perturbation theory for the electronic permittivity, at 0 K, in its magnetic order and averaged over that order's domains", "program": "dft", "known_error": "In our tests of this method on magnetic insulators in which HSE06 gave a value, most of them with a U, the electronic permittivity was typically 5% from the measured one (12 crystals, whose mean errors reached 10%), and the static one typically 7% (15, many measured at room temperature, whose mean errors reached 21%)."}, "notes": ["Perturbation theory here doesn't take r²SCAN with spin, so the electronic permittivity is HSE06's, on the same structure.", "The indices and the reflectance, at normal incidence, hold well below the gap and above the vibrations, and the polarisability is by Clausius and Mossotti's relation. A single permittivity is a mean over directions, and the single index and the reflectance follow from the mean electronic permittivity. The principal indices are listed lowest first, and the birefringence is their spread.", "Tensors have x along a and y in the plane of a and b, and a Born tensor is that of the atom at its site's listed position, with a row for each direction of the field. An element's sites are numbered in the structure's order.", "The listed frequencies are harmonic, at Γ and transverse, with each degenerate set given once, and a negative one is imaginary. Stability away from Γ wasn't calculated.", "The remaining notes are on the crystal's structure and ground state.", "In our tests on oxides, the gap in r²SCAN with a U missed measured ones by 0.5 eV on average, and was about as often too wide as too narrow.", "r²SCAN+U can choose the wrong magnetic order, or give one to a crystal that really has none."], "values": {"static_permittivity": null, "electronic_permittivity": 3.85, "ionic_permittivity": null, "refractive_index": 1.96, "principal_refractive_indices": [1.865, 2.009, 2.009], "birefringence": 0.145, "reflectance_below_the_gap": 0.106, "electronic_polarisability_Å3_per_formula_unit": 20.4, "static_permittivity_tensor": null, "electronic_permittivity_tensor": [[4.04, 0, 0], [0, 4.04, 0], [0, 0, 3.48]], "born_charges_e": [{"site": "Ag", "mean": 1.45, "tensor": [[1.5, 0, 0], [0, 1.5, 0], [0, 0, 1.35]]}, {"site": "Cr", "mean": 4.7, "tensor": [[4.95, 0, 0], [0, 4.95, 0], [0, 0, 4.2]]}, {"site": "Mo", "mean": 4.58, "tensor": [[5.09, 0, 0], [0, 5.09, 0], [0, 0, 3.57]]}, {"site": "O1", "mean": -1.28, "tensor": [[-0.73, 0, 0], [0, -0.73, 0], [0, 0, -2.39]]}, {"site": "O2", "mean": -2.12, "tensor": [[-3.41, 1.53, 1.12], [1.53, -1.64, -0.65], [0.87, -0.5, -1.32]]}], "infrared_active_frequencies_cm-1": [62, 122, 131, 286, 289, 322, 369, 391, 791, 889, 970], "permittivity_that_each_adds": null, "other_optical_frequencies_cm-1": [-59, 74, 161, 167, 178, 336, 349, 368, 813, 936, 974], "highest_polar_longitudinal_frequency_cm-1": 976}, "structure": {"cell": {"a": 5.656, "c": 6.336}, "sites": [["Ag", "1a", 0, 0, 0], ["Cr", "1b", 0, 0, 0.5], ["Mo", "2d", "1/3", "2/3", 0.2264], ["O", "2d", "1/3", "2/3", 0.9555], ["O", "6i", 0.1604, 0.8396, 0.3151]], "relaxed_in": "r²SCAN+U (U = 1 eV on Cr and 2.7 eV on Mo)", "starting_structure": "a calculated one from the Alexandria database"}, "ground_state": {"method": "r²SCAN+U", "program": "dft", "energy_above_hull_meV_per_atom": 27, "magnetic_order": "antiferromagnetic"}, "notes_on_the_results": {"notes": ["The static permittivity is too unsure to count as a result. A vibration at Γ is imaginary, at 59i cm⁻¹, so in r²SCAN+U the crystal would distort, unless zero-point motion or heat holds it. The ions' response holds only at a minimum. Moving the atoms along the vibration at 59i cm⁻¹ would lower the space group to C2/m, or further, depending on how its components are combined. As calculated, the static permittivity would be 9.95 in the plane of a and b and 5.63 along c, with a mean of 8.51.", "The lowest optical vibration's kinetic energy is 88% O and 12% Mo, and the highest one's 100% O.", "By site, the lowest vibration's kinetic energy is 78% O2, 12% Mo and 10% O1.", "The structure's symmetry forbids piezoelectricity.", "For comparison, the crystal was relaxed again and calculated wholly in PBEsol, with a U of 2.8 eV on Cr and 4.38 eV on Mo. Its volume there is 1.5% smaller. Its gap on the k-mesh is then 2.32 eV. That gives a mean electronic permittivity of 4.65 and no firm static one, with the lowest vibration at 72i cm⁻¹. That relaxation, and any run in PBEsol with phonons or Berry phases, count in this record's times, but not in its values."]}, "run_times": {"this_property": ["r²SCAN+U finite-difference Γ-point phonons with their ground state (24 atoms, 48 k-points, spin-polarised): 9.2 min on 16 vCPUs (Intel Xeon).", "r²SCAN+U single point with Berry-phase polarisation, 23 runs (24 atoms, 75 k-points, spin-polarised): 8 to 63 s each on 16 vCPUs, summing to 16 min.", "HSE06 single point (24 atoms, 18 k-points, spin-polarised): 15 s on 16 vCPUs (AMD EPYC).", "HSE06 DFPT permittivity and Born charges with their ground state (24 atoms, 18 k-points, further k-points of its own for the field's response, spin-polarised): 6.3 min on 32 vCPUs (Intel Xeon).", "PBEsol+U single point (24 atoms, 24 k-points, spin-polarised): 27 s on 4 vCPUs (Intel Xeon).", "PBEsol+U single point (24 atoms, 120 k-points, spin-polarised): 8 s on 16 vCPUs (AMD EPYC).", "PBEsol+U relaxation (24 atoms, 24 k-points, spin-polarised, 7 steps): 7 s on 16 vCPUs (AMD EPYC).", "PBEsol+U single point with band energies, 2 runs (24 atoms, 120 k-points, spin-polarised): 19 s (bands at 85 k-points) and 27 s (bands at 20 k-points) on 16 vCPUs.", "PBEsol+U DFPT Γ-point phonons, permittivity and Born charges with their ground state (24 atoms, 48 k-points, further k-points of its own for the field's response, spin-polarised): 4.0 min on 16 vCPUs (Intel Xeon).", "Together these used 11 vCPU-hours."]}}